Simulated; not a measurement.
{"formula": "Rh3TlSnS2", "space_group": "R-3m", "property": "refractive index and optical absorption", "method": {"name": "r²SCAN with spin–orbit coupling, by independent particles, with the shift that would give HSE06's gap without the coupling, and without excitons, local fields or phonons", "program": "dft", "known_error": "In our tests it missed 15 measured gaps of compounds of Tl, Pb or Bi by 0.4 eV on average, mostly too low, and eight refractive indices were 4% too high."}, "notes": ["Each transition is smeared by 0.1 eV, which limits how well an onset is placed.", "The onsets share the error of HSE06's gap. In our tests on 13 compounds of Ru, Rh or Os without moments, to which it gave under 2.3 eV, HSE06's gap was always wider than the measured one, by 0.35 eV on average.", "The remaining notes are on the crystal's structure and ground state.", "The ground state's two gaps alone don't show whether spin–orbit coupling has inverted the bands.", "With spin–orbit coupling a gap in r²SCAN is usually too narrow, unless the bands are inverted, so it needn't be nearer the real one than the gap without."], "caution": "The crystal's structure or ground state is in some doubt; see the notes after the results.", "values": {"refractive_index_at_long_wavelengths": 5.73, "electronic_permittivity": 32.9, "refractive_index_at_589_nm": 2.77, "refractive_index_at_589_nm_by_polarisation": {"across c": 2.6, "along c": 3.59}, "birefringence_at_long_wavelengths": 1.584, "birefringence_at_589_nm": 0.992, "abbe_number": null, "onset_of_direct_absorption_at_1_per_μm_eV": 0.45, "onset_above_band_gap_eV": 0.22, "onset_of_direct_absorption_at_10_per_μm_eV": 0.77, "direct_absorption_at_589_nm_per_μm": 63, "efficiency_of_an_ideal_solar_cell_0.5_μm_thick_by_direct_absorption_percent": 2.4}, "structure": {"cell": {"a": 5.637, "c": 13.892}, "sites": [["Rh", "9d", 0.5, 0, 0.5], ["Tl", "3a", 0, 0, 0], ["Sn", "3b", 0, 0, 0.5], ["S", "6c", 0, 0, 0.2838]], "relaxed_in": "r²SCAN", "starting_structure": "a calculated one, made by putting other elements into a structure from the Materials Project or the Crystallography Open Database and relaxing it with the learned potential PET-OMat"}, "ground_state": {"method": "r²SCAN", "program": "dft", "energy_above_hull_meV_per_atom": 0, "magnetic_order": "none"}, "notes_on_the_results": {"notes": ["Every transition is moved up by 0.06 eV, which without the coupling would make the least direct gap 0.38 eV, as in HSE06. The coupling narrows r²SCAN's least direct gap by 0.14 eV, to 0.17 eV, which the shift makes 0.23 eV. The band gap is taken as 0.23 eV too, since the change in r²SCAN's would leave the one in HSE06 at 0.26 eV, above that direct gap.", "Some polarisation reaches 1 per μm at 0.39 eV, and at 0.63 eV all of them do, a spread of 0.24 eV. By axis, it is first reached at 0.39 eV across c and 0.63 eV along c.", "Up to 7 eV, the mean ε₂, smoothed by 0.1 eV, has a peak of 40 at 1.4 eV.", "Light of 589 nm lies above the direct gap, so the index there is the real part of a complex one, which we haven't tested and which can change fast with the wavelength. The mean index doesn't rise from 656 nm to 486, where it is 3.55 and 2.91, so it has no Abbe number.", "Sunlight (AM1.5G) offers 69.0 mA/cm² above the band gap of 0.23 eV, of which a film 500 nm thick on a mirror, with no reflection at its front, absorbs 66.6. With only the radiative loss of a perfect absorber with that gap, a film's efficiency would be 2.4%.", "Without the coupling, by the same functional and shift, absorption would reach 1 per μm at 0.48 eV, which is 0.10 eV above its band gap of 0.38 eV; the spread between polarisations would be 0.18 eV; at 589 nm the absorption would be 64 per μm and the index 2.77; a film's efficiency would be 8.4%.", "HSE06's own gap with the coupling is 0.10 eV, where this spectrum takes 0.23.", "The remaining notes are on the crystal's structure and ground state.", "In r²SCAN, a gap as narrow as this crystal's is often half the real one, or less."]}, "run_times": {"this_property": ["r²SCAN single point (7 atoms, 4×4×4 k-mesh): 8 s on 4 vCPUs (Intel Xeon).", "HSE06 single point with band energies, 2 runs (7 atoms, 5×5×5 k-mesh): 14 s (bands at 3 k-points) and 34 s (bands at 7 k-points) on 16 vCPUs (Intel Xeon).", "HSE06 single point (7 atoms, 5×5×5 k-mesh): 17 s on 16 vCPUs (Intel Xeon).", "r²SCAN+SOC single point with band energies (7 atoms, 5×5×5 k-mesh, with a search for the band edges over many further k-points): 9 s on 16 vCPUs (Intel Xeon).", "r²SCAN+SOC ground state and band symmetries (7 atoms, 6×6×6 k-mesh): 26 s on 16 vCPUs (Intel Xeon).", "r²SCAN+SOC single point with independent-particle optics (7 atoms, 6×6×6 k-mesh, 24×24×24 k-mesh for the optics, 172 bands): 16 min on 16 vCPUs (Intel Xeon).", "r²SCAN single point with independent-particle optics (7 atoms, 6×6×6 k-mesh, 24×24×24 k-mesh for the optics, 86 bands): 55 s on 16 vCPUs (AMD EPYC).", "r²SCAN single point with independent-particle optics (7 atoms, 320 k-points, 86 bands, k·p interpolation between the k-points): 48 s on 4 vCPUs (Intel Xeon).", "Together these used 4.9 vCPU-hours."]}}